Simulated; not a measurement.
{"formula": "ZrFe4Ir", "space_group": "F-43m", "property": "magnetic moments under pressure", "method": {"name": "r²SCAN, from cells of slightly less and more volume with the shape and atoms relaxed, at 0 K", "program": "dft", "known_error": "In our tests of r²SCAN on three strongly magnetic metals, the net moment's fall with pressure was within 12% of the measured one in two of them, but three times too small in YFe₂, and in 29 crystals whose d ln m/d ln V was 1 or more, another meta-GGA found no magnetic order in half, and typically differed by a factor of two in the rest."}, "notes": ["The values leave out spin–orbit coupling.", "The remaining notes are on the crystal's structure and ground state.", "r²SCAN puts the magnetic metals Cr, Fe and Co too low in energy beside many of their compounds, so one that has been made can seem unstable, most of all where that element is among its competing phases.", "The magnetic orders were compared without spin–orbit coupling, which is strong on Ir, and can change which is lowest.", "r²SCAN can give a metal moments that are too large, or that the real one lacks, and can choose the wrong order."], "values": {"log_moment_slope_with_log_volume": 0.87, "hydrostatic_bulk_modulus_GPa": 179}, "structure": {"cell": {"a": 6.899}, "sites": [["Zr", "4a", 0, 0, 0], ["Fe", "16e", 0.6245, 0.6245, 0.6245], ["Ir", "4c", 0.25, 0.25, 0.25]], "relaxed_in": "r²SCAN", "starting_structure": "a calculated one from the Alexandria database"}, "ground_state": {"method": "r²SCAN", "program": "dft", "energy_above_hull_meV_per_atom": 93, "magnetic_order": "ferromagnetic"}, "notes_on_the_results": {"notes": ["With 2% less and more volume (steps of 0.02 in ln V), and the shape and atoms relaxed, in the same magnetic order, the pressure changes by +3.75 and −3.43 GPa, which is a bulk modulus of 179 GPa.", "The integral of the spin density's size, which is 2.18 μB per atom, changes by −1.79% when squeezed and by +1.70% when stretched, so d ln m/d ln V is 0.87. The net moment changes by −0.158 and +0.160 μB per formula unit."]}, "run_times": {"this_property": ["r²SCAN relaxation in a fixed cell, 3 runs (6 atoms, 10×10×10 k-mesh, spin-polarised, 3 steps): 8 to 17 s each on 16 vCPUs, summing to 39 s."]}}